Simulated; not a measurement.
{"formula": "LiH", "space_group": "Fm-3m", "property": "the band gap as a Kohn–Sham gap plus an explicit derivative discontinuity", "method": {"name": "the GLLB-SC potential, starting from the crystal as relaxed in r²SCAN", "program": "GPAW 26.7.0", "run_in": "GLLB-SC", "in_general": "Kuisma and colleagues' potential (2010) models exact exchange, and jumps when an electron is added. It runs self-consistently on the ground state's structure, in any antiferromagnetic order, without spin–orbit coupling. Against measured gaps (Tran and Blaha's list, 2017), at measured cells, ours err by 0.35 eV without bias for 29 common s–p semiconductors. They average 0.8 eV too high for 19 wide-gap insulators, and 0.9 too low for four copper(I) compounds. GPAW gives the levels and the discontinuity, and our own scripts find the band edges. Any check in JDFTx uses pseudopotentials from an atomic solver of our own, since it can't read GPAW's files."}, "values": {"band_gap_in_GLLB-SC_in_eV": 6.38, "excess_of_the_least_direct_gap_over_the_band_gap_in_GLLB-SC_in_eV": 0}, "structure": {"cell": {"a": 4.006}, "sites": [["Li", "4a", 0, 0, 0], ["H", "4b", 0.5, 0.5, 0.5]], "relaxed_in": "r²SCAN", "starting_structure": "a measured one, of the deuterated compound, from the Crystallography Open Database"}, "notes_on_the_results": {"notes": ["Band gap in GLLB-SC, by GPAW, on the structure that r²SCAN gave: 6.38 eV, direct, at X.", "The Kohn–Sham levels lie 4.35 eV apart, and the derivative discontinuity raises the empty ones by 2.03 eV.", "Band gap in r²SCAN itself, by our DFT code in the ground state: 3.63 eV, direct, at X."]}, "run_times": {"this_calculation": ["GPAW, GLLB-SC ground state and band-edge search (2 atoms, 8×8×8 k-mesh): 10 s on 16 vCPUs (AMD EPYC)."]}}